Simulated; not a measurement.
{"formula": "TaCoSn", "space_group": "F-43m", "property": "doping limits", "method": {"name": "r²SCAN supercells of the charged native defects, at one k-point, corrected for their size, and set against HSE06's band edges", "program": "VASP 6.6.1, with our DFT code for the band edges and the permittivity, and pydefect 0.10.1 for the correction", "known_error": "Where two crystals' limits differed by 0.75 eV or more, the one with the lower value had reached the higher measured carrier density in 26 of 26 p-type pairs, mostly against three oxides, and 36 of 47 n-type ones, and in wide gaps the limits can be too hopeful by 0.7 eV or more."}, "notes": ["A limit is the Fermi level at which the first of these native defects costs nothing, and says nothing of whether a dopant dissolves or is shallow.", "The remaining notes are on the crystal's structure and ground state.", "In an intermetallic compound, boride, carbide or silicide of a transition metal, the gap in r²SCAN can be too wide as well as too narrow."], "values": {"host_band_gap_eV": 1.52, "p_type_limit_above_valence_band_eV": 0.28, "n_type_limit_below_conduction_band_eV": -0.34, "growth_for_these_limits": "the best for each doping"}, "structure": {"cell": {"a": 5.919}, "sites": [["Ta", "4a", 0, 0, 0], ["Co", "4c", 0.25, 0.25, 0.25], ["Sn", "4b", 0.5, 0.5, 0.5]], "relaxed_in": "r²SCAN", "starting_structure": "a calculated one from the Materials Cloud three-dimensional crystals database, as copied in the data set Massive Atomic Diversity"}, "ground_state": {"method": "r²SCAN", "program": "our DFT code", "energy_above_hull_meV_per_atom": 0, "magnetic_order": "none"}, "notes_on_the_results": {"notes": ["The limits are from vacancies of Ta, Co and Sn; interstitial Ta, Co and Sn; the antisites Ta on Co, Ta on Sn, Co on Ta, Co on Sn, Sn on Ta and Sn on Co. Net charges are in brackets, with any spin. The elements' usual charges are no guide here, so each is taken with its electrons paired at growing charges of both signs, up to one that is too great for it, and beyond 4 only as far as its ions' full charges lead. Unpaired electrons are tried where one of those states has a level for them. A listed state needn't be the defect's stable one anywhere in the gap, and at a high charge may include carriers that the host traps beside it. High spins are tried on an added Co atom, but seldom on those around a defect. A defect that rebuilds its bonds in a way that wasn't calculated may cost less, which would make a limit too hopeful. The supercell has 48 atoms, and its images lie 10.3 Å apart. There, at one mean-value k-point, away from Γ, VASP relaxed 220 defect structures with PBEsol, and then, with r²SCAN, each defect's best at each charge that it held. A relaxation stops, often at its first step in the second functional, once it is predicted to gain under 4 meV more in the first or 8 meV in the second, and that gain is counted. One that runs out of steps may have up to 50 meV left. The size correction (after Kumagai and Oba) uses a static permittivity of 29.", "Aligned by the mean electrostatic potential, HSE06's valence-band top lies 0.41 eV below r²SCAN's, and its conduction-band bottom 0.09 eV below r²SCAN's, whose gap is 1.20 eV with the supercell's settings. These values leave out spin–orbit coupling, which narrows the ground state's gap by 0.02 eV. HSE06 may make the gap of a non-magnetic compound of Co far too wide, as it does that of pyrite, FeS₂, by over 1 eV, and the limits then too deep. The chemical potentials are bounded by the crystal's competing phases, calculated in our DFT code with r²SCAN at 0 K. Any lower form of its own formula is ignored.", "p-type limit: 0.28 eV, counted from the valence-band top into the gap. With the Fermi level there, interstitial Co (3+) costs nothing. By HSE06's edges that is too near the edge to tell whether p-type doping is hindered. This is in the growth that favours p-type doping most, with chemical potentials, counted from the elements at 0 K, of −0.11 eV for Ta, −0.63 eV for Co and 0.00 eV for Sn, in equilibrium with elemental Sn, solid Ta₁₃Sn₃ from our own calculations and solid Ta₃Sn from the Materials Project. The limit depends on how stable solid Ta₁₃Sn₃ really is, for which only a predicted structure was used.", "In that growth, with the Fermi level at the valence-band top, the formation energies, in the order in which the donors would pin it, are −0.85 eV for interstitial Co (3+), −1.16 eV for interstitial Ta (5+), −0.58 eV for interstitial Ta (4+, spin 1/2), −0.01 eV for interstitial Co (2+, spin 1/2), 0.03 eV for interstitial Co (+, spin 1), 0.14 eV for interstitial Ta (3+, spin 1), 0.19 eV for interstitial Co (4+, spin 1/2), 0.53 eV for the Co vacancy (4+, spin 3/2), 0.67 eV for Sn on Co (4+, spin 1/2), 0.81 eV for interstitial Sn (4+), 0.68 eV for the Co vacancy (3+, spin 1), 0.89 eV for the Co vacancy (2+, spin 1/2), 2.30 eV for Co on Sn (5+), 1.01 eV for interstitial Ta (2+, spin 3/2), 1.82 eV for Sn on Co (3+, spin 1), 1.85 eV for interstitial Sn (3+, spin 1/2), 1.89 eV for Co on Sn (3+, spin 1), 3.52 eV for Ta on Co (5+, spin 1/2), 3.13 eV for Ta on Co (4+), 3.18 eV for Sn on Ta (4+, spin 1/2), 1.72 eV for Co on Ta (2+, spin 1), 2.71 eV for Sn on Ta (3+, spin 1), 1.13 eV for Ta on Sn (+), 2.37 eV for Sn on Ta (2+, spin 1/2), 3.56 eV for Ta on Co (3+, spin 1/2), 1.20 eV for the Co vacancy (+), 2.59 eV for Co on Sn (2+, spin 1/2), 2.96 eV for interstitial Sn (2+), 3.06 eV for Sn on Co (2+, spin 3/2), 3.78 eV for Ta on Co (2+, spin 1), 3.85 eV for the Sn vacancy (2+), 2.19 eV for Sn on Ta (+, spin 1), 2.21 eV for interstitial Ta (+, spin 1), 2.39 eV for Co on Ta (+, spin 3/2), 3.12 eV for the Ta vacancy (+), 3.41 eV for Co on Sn (+, spin 2), 4.32 eV for Ta on Co (+, spin 1/2), 4.53 eV for Sn on Co (+, spin 1) and 4.64 eV for the Sn vacancy (+, spin 1/2). Where a defect costs more at a greater charge, by these energies it never takes that charge with the Fermi level in the gap. Interstitial Co (3+) has 4 Ta at 2.62 Å, 4 Sn at 2.65 Å and 6 Co at 2.90 Å.", "n-type limit: −0.34 eV, counted from the conduction-band bottom into the gap, and so inside the band. Only with the Fermi level there would the Ta vacancy (5−) cost nothing. This is in the growth that favours n-type doping most, with chemical potentials, counted from the elements at 0 K, of −0.05 eV for Ta, −0.43 eV for Co and −0.26 eV for Sn, in equilibrium with solid Ta₁₃Sn₃ from our own calculations and solid Ta₂Co from the Materials Project. The limit depends on how stable solid Ta₁₃Sn₃ really is, for which only a predicted structure was used.", "In that growth, with the Fermi level at the conduction-band bottom, the formation energies, in the order in which the acceptors would pin it, are 1.71 eV for the Ta vacancy (5−), 1.85 eV for the Ta vacancy (4−, spin 1/2), 2.25 eV for Co on Ta (4−, spin 1), 2.27 eV for Co on Sn (4−, spin 1/2), 1.77 eV for Co on Sn (3−, spin 1), 1.95 eV for Co on Ta (3−, spin 3/2), 1.35 eV for Sn on Ta (2−, spin 1/2), 2.72 eV for Ta on Sn (4−, spin 3/2), 2.09 eV for the Ta vacancy (3−, spin 1), 2.41 eV for Ta on Sn (3−, spin 1), 1.75 eV for Co on Sn (2−, spin 3/2), 3.91 eV for the Sn vacancy (4−), 2.06 eV for Co on Ta (2−, spin 2), 2.18 eV for Ta on Sn (2−, spin 1/2), 1.13 eV for Sn on Ta (−), 2.32 eV for the Ta vacancy (2−, spin 3/2), 4.09 eV for the Sn vacancy (3−, spin 1/2), 2.05 eV for Ta on Sn (−, spin 1), 2.18 eV for interstitial Co (−), 4.39 eV for the Sn vacancy (2−), 4.52 eV for Ta on Co (2−, spin 1), 2.27 eV for Co on Ta (−, spin 5/2), 2.52 eV for Co on Sn (−, spin 2), 2.99 eV for the Ta vacancy (−, spin 1), 3.42 eV for interstitial Ta (−), 4.75 eV for the Sn vacancy (−, spin 3/2) and 4.84 eV for Ta on Co (−, spin 3/2). Where a defect costs more at a greater charge, by these energies it never takes that charge with the Fermi level in the gap. Around the Ta vacancy (5−), its 4 nearest Co (at first 2.56 Å away) move about 0.25 Å outwards, and its 6 nearest Sn (at first 2.96 Å away) move about 0.15 Å inwards.", "The Ta vacancy (3+), the Ta vacancy (2+), the Sn vacancy (4+), the Sn vacancy (3+), Ta on Sn (3+), Ta on Sn (2+), Co on Ta (4+), Co on Ta (3+), Co on Sn (7+), Co on Sn (4+) and Co on Sn (6+) are left out, since each doesn't hold that charge here, and takes electrons from the valence band or from distant atoms. The Co vacancy (−), interstitial Ta (3−), interstitial Ta (2−), interstitial Co (3−), interstitial Co (2−), interstitial Sn (2−), interstitial Sn (−), Co on Ta (5−), Sn on Ta (3−), Sn on Ta (5−), Sn on Ta (4−) and Sn on Co (−) are left out, since each doesn't hold that charge here, and gives electrons to the conduction band or to distant atoms. Whether a defect holds a charge was tested only in PBEsol or r²SCAN, so a state that is left out might be held with the Fermi level between r²SCAN's band edge and HSE06's. The p-type limit lies beyond r²SCAN's own band edge, so such a state could pin the Fermi level sooner. A hole or an electron in a wide orbital that is made of a band's own states is taken to move with that band's edge from r²SCAN to HSE06. The formation energies above include that change, which is −0.18 eV for interstitial Ta (+, spin 1), 0.41 eV for interstitial Co (2+, spin 1/2), 1.24 eV for interstitial Co (4+, spin 1/2), −0.18 eV for interstitial Sn (2+), −0.09 eV for interstitial Sn (3+, spin 1/2), 0.41 eV for Co on Sn (+, spin 2), 0.83 eV for Sn on Ta (+, spin 1), 1.66 eV for Sn on Ta (3+, spin 1), 1.24 eV for Sn on Ta (2+, spin 1/2), 2.07 eV for Sn on Ta (4+, spin 1/2), −0.53 eV for interstitial Ta (−), −0.09 eV for Ta on Sn (3−, spin 1), −0.18 eV for Ta on Sn (4−, spin 3/2), −0.09 eV for Co on Ta (4−, spin 1) and −0.09 eV for Sn on Ta (2−, spin 1/2)."]}, "run_times": {"this_property": ["Our DFT code, r²SCAN single point (3 atoms, 6×6×6 k-mesh): 5 s on 4 vCPUs (Intel Xeon).", "Our DFT code, HSE06 single point with band energies (3 atoms, 7×7×7 k-mesh, bands at 4 k-points): 23 s on 16 vCPUs (Intel Xeon).", "Our DFT code, r²SCAN single point with band energies (3 atoms, 7×7×7 k-mesh, bands at 4 k-points): 5 s on 4 vCPUs (Intel Xeon).", "Our DFT code, r²SCAN DFPT Γ-point phonons, permittivity and Born charges with their ground state (3 atoms, 7×7×7 k-mesh, further k-points of its own for the field's response): 10 s on 4 vCPUs (Intel Xeon).", "pydefect, finite-size charge corrections, 334 runs: 1 to 4 s each on 4 vCPUs, summing to 12 min.", "Its runs, timed or not, include those on the perfect crystal, and any on an element, but not those behind its hull of competing phases."]}}